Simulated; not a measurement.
{"formula": "LiCl", "space_group": "Fm-3m", "property": "phonon spectrum", "method": {"name": "harmonic phonons by finite displacements in r²SCAN", "program": "The DFT code for the forces and phonopy 4.13 for the interpolation, with our own scripts for the force constants and sums", "known_error": "In our tests of r²SCAN on insulators without moments, the highest optical frequency at Γ, without any longitudinal shift, was typically 1.3% from the measured one (91 crystals) and the entropy at 298 K 1.2% (62), with nine in ten within about 6 and 4%, but one soft polar mode was 30% too low."}, "notes": ["The force constants are from frozen waves at 19 distinct wavevectors, on a superlattice that is at least 20 Å across.", "The LO–TO splitting is from Born charges and ε∞ found by perturbation theory with r²SCAN.", "The optical frequencies at Γ are without the shift of the longitudinal modes.", "The sums over the modes are given whether or not the crystal survives to each temperature, and leave out anharmonicity and thermal expansion.", "An instability between the calculated wavevectors could be missed, as could a weak one to a uniform strain.", "The Debye temperature is that of a Debye spectrum with the same mean frequency, and can lie far from the usual one, which rests on the sound waves.", "The dispersion's lines are in the reciprocal axes of the conventional cell, and run from Γ up to the wave that doubles the primitive cell. A point with * is interpolated, which is least sure for the lowest branches, and can make a real mode imaginary. At ζ = 0 the longitudinal modes have their shift for that direction.", "The remaining notes are on the crystal's structure and ground state.", "The gap of a halide in r²SCAN is typically 25 to 35% too narrow, by our tests."], "structure": {"cell": {"a": 5.113}, "sites": [["Li", "4a", 0, 0, 0], ["Cl", "4b", 0.5, 0.5, 0.5]], "relaxed_in": "r²SCAN", "starting_structure": "a measured one from the Crystallography Open Database"}, "values": {"has_imaginary_modes": false, "highest_frequency_cm-1": 403, "optical_frequencies_at_gamma_cm-1": [192, 192, 192], "highest_longitudinal_frequency_at_gamma_cm-1": 400, "frequencies_at_zone_boundary_cm-1": {"L": [115, 115, 204, 204, 210, 403], "X": [133, 133, 200, 206, 206, 234]}, "dispersion_cm-1": {"(ζ, 0, 0)": {"ζ = 0": [0, 0, 0, 192, 192, 400], "ζ = 1/4": [55, 55, 85, 195, 195, 381], "ζ = 1/2": [100, 100, 153, 201, 201, 327], "ζ = 3/4": [124, 124, 193, 204, 204, 262], "ζ = 1": [133, 133, 200, 206, 206, 234]}, "(ζ, ζ, 0)": {"ζ = 0": [0, 0, 0, 192, 192, 400], "ζ = 1/4": [66, 81, 120, 196, 199, 389], "ζ = 1/2": [115, 147, 184, 202, 214, 346], "ζ = 3/4": [134, 173, 187, 203, 228, 264], "ζ = 1": [133, 133, 200, 206, 206, 234]}, "(ζ, ζ, ζ)": {"ζ = 0": [0, 0, 0, 192, 192, 400], "ζ = 1/8*": [44, 44, 80, 191, 191, 398], "ζ = 1/4": [82, 82, 148, 198, 198, 401], "ζ = 3/8*": [106, 106, 194, 203, 203, 402], "ζ = 1/2": [115, 115, 204, 204, 210, 403]}}, "density_of_states": {"bin_width_cm-1": 25, "percent_of_modes": [0, 0, 1, 3, 10, 14, 8, 15, 30, 2, 2, 2, 3, 3, 3, 3, 0]}, "mean_frequency_cm-1": 195, "mean_frequency_by_element_cm-1": {"Li": 240, "Cl": 150}, "debye_temperature_of_the_mean_frequency_K": 375, "widest_gap_cm-1": 0, "zero_point_energy_meV_per_atom": 36.3, "vibrational_free_energy_meV_per_atom": {"50 K": 36, "100 K": 34, "200 K": 19, "298 K": -7, "600 K": -127, "1000 K": -345}, "vibrational_entropy_J_per_K_mol_atoms": {"50 K": 1.7, "100 K": 8.0, "200 K": 20.4, "298 K": 29.2, "600 K": 45.9, "1000 K": 58.5}, "isochoric_heat_capacity_J_per_K_mol_atoms": {"50 K": 4.7, "100 K": 13.9, "200 K": 21.0, "298 K": 23.0, "600 K": 24.4, "1000 K": 24.8}, "isochoric_specific_heat_at_298_K_J_per_g_K": 1.09, "mean_on_site_force_constant_N_per_m": {"Li": 25, "Cl": 51}, "rms_displacement_along_one_axis_at_298_K_Å": {"Li": 0.162, "Cl": 0.116}, "rms_displacement_along_one_axis_at_0_K_Å": {"Li": 0.105, "Cl": 0.059}}, "measured": ["The measured heat capacity is 24.05 J/(K·mol of atoms), at 300 K (quoted by Nath et al., arXiv:1603.06924, 2016).", "The measured standard entropy is 29.65 J/(K·mol of atoms), at 298 K (quoted by the CRC Handbook of Chemistry and Physics, 2000).", "The measured highest infrared-active phonon that isn't an LO mode is 201 cm⁻¹, by far-infrared transmission, on a film (Fuller, thesis, 1965).", "A measured heat capacity is at constant pressure, and so tends to lie above one at constant volume. It also includes any share of the spins and of the conduction electrons.", "A measured entropy includes any share of the spins and of the conduction electrons, and what expansion adds, which a value at a fixed volume leaves out.", "A measured frequency includes anharmonicity, which a harmonic one leaves out, and a mode that the measurement doesn't see can lie higher.", "Measured: Debye temperature 420 K (from measurements near half the Debye temperature).", "Measured: Debye temperature 420 K.", "Measured: Debye temperature 422 K (calorimetric, limit T to 0 K).", "Measured: heat capacity 47.99 J/(mol K) (298 K).", "Measured: heat capacity 47.99 J/(mol K), or 24 J/(K·mol of atoms) (298 K).", "Measured: heat capacity 24.05 J/(K·mol of atoms) (300 K).", "Measured: standard entropy 59.3 J/(mol K) (powder, 298.15 K, low-temperature calorimetry).", "Measured: standard entropy 59.3 J/(mol K) (cubic, 298 K).", "Measured: standard entropy 59.33 J/(mol K) (298.15 K).", "Measured: zone-centre LO phonon 398 cm⁻¹ (derived from TO frequency and measured dielectric constants, Lyddane-Sachs-Teller relation).", "Measured: zone-centre LO phonon 398 cm⁻¹ (NaCl type, infrared reflectivity oscillator fit)."], "ground_state": {"method": "r²SCAN", "program": "dft", "energy_above_hull_meV_per_atom": 0, "magnetic_order": "none"}, "notes_on_the_results": {"notes": ["The zone's boundary is listed only where a wave doubles the cell. The softest mode there has 100% of its kinetic energy on Cl, and moves the atoms mostly across the wavevector. Cl moves furthest.", "The spectrum has no gap wider than 6 cm⁻¹."]}, "run_times": {"this_property": ["r²SCAN single point, 29 runs: from 3 s (2 atoms, 8×8×8 k-mesh) to 16 s (16 atoms, 64 k-points) on 4 vCPUs (AMD EPYC), summing to 5.6 min.", "r²SCAN DFPT permittivity and Born charges with their ground state (2 atoms, 7×7×7 k-mesh, further k-points of its own for the field's response): 5 s on 4 vCPUs (Intel Xeon 6975P-C).", "phonopy, phonon spectrum and thermal properties from given force constants (2 atoms): 1 s on 4 vCPUs (AMD EPYC).", "phonopy, phonon density of states from given force constants (2 atoms): 4 s on 4 vCPUs (AMD EPYC).", "phonopy, phonon dispersion from given force constants (2 atoms): 2 s on 4 vCPUs (AMD EPYC).", "Together these used 23 vCPU-minutes."]}}